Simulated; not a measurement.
{"formula": "TaMo2B2", "space_group": "P4/mbm", "property": "Bader charges", "method": {"name": "r²SCAN, with Bader's analysis of the density", "program": "our DFT code", "known_error": "In our tests on over 100 crystals, our DFT code's and VASP's mean charges of an element differed by 0.01 e in the median, and by about 0.3 e at most, in perchlorates, where our DFT code's match a calculation with all the electrons."}, "notes": ["A Bader charge is not an oxidation state: in a salt it's usually smaller, and in an alloy it also counts how the atoms share the space.", "Our own script averages the atoms' charges, and gives any maximum of the density on a bond between two like atoms of a non-metal or metalloid to those atoms.", "Electrons between the atoms, as in an electride, count as an atom's unless the density has a maximum there.", "The values leave out spin–orbit coupling."], "structure": {"cell": {"a": 6.093, "c": 3.172}, "sites": [["Ta", "2a", 0, 0, 0], ["Mo", "4h", 0.1741, 0.6741, 0.5], ["B", "4g", 0.3894, 0.8894, 0]], "relaxed_in": "r²SCAN", "starting_structure": "a calculated one from the Materials Project"}, "values": {"mean_charges_e": {"Ta": 0.98, "Mo": 0.51, "B": -1.0}, "mean_basin_volumes_Å3": {"Ta": 12.9, "Mo": 13.4, "B": 9.5}}, "ground_state": {"method": "r²SCAN", "program": "our DFT code", "energy_above_hull_meV_per_atom": 97, "magnetic_order": "none"}, "run_times": {"this_property": ["Our DFT code, r²SCAN single point with Bader charges (10 atoms, 704 k-points): 32 s on 4 vCPUs (AMD EPYC)."]}}